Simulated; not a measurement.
{"formula": "Sr2Rh2Ga3", "space_group": "C2/m", "property": "orbital make-up of the electronic states", "method": {"name": "r²SCAN, with Löwdin's projections of the states", "program": "our DFT code", "known_error": "In our tests on 61 crystals, our DFT code and VASP agreed within 0.05 eV on a centre and 1 point on a share nine times in ten, but another choice of orbitals often changes a share by 10 to 60% of itself, and typically moves a centre by 0.1 eV, or by 0.3 for an early metal's d and 0.7 for a metal's p."}, "notes": ["Our DFT code projects the states on free atoms' orbitals, made orthogonal by Löwdin's method, and our own script averages over energy, so counts and shares are approximate.", "A shell's centre is the mean energy of the middle 80% of its filled states, over all its element's atoms, and its marks are the means around their 10% and 90% points. Its count includes its share of the bonds, so a formally empty shell has one too.", "Energies are from the Fermi level, and states are counted down to −12 eV, or −17 for Ga 4s and Ga 4p. A shell may have gaps between its marks, so its centre is a mean and needn't be a level. Weight in a distant band can pull a mark far out, and the centre too.", "Densities of states are of both spins, and are converged to about 5%, except beside narrow peaks and in dips. Those at the Fermi level are averaged over about 0.1 eV, so beside a steep edge they take in its tail.", "The rest of the states lies in shells that aren't named, such as most elements' outer s, or in no orbital, as between the atoms. Most metals' empty p shells aren't projected on, so their neighbours' counts and shares take in part of that weight.", "The empty d shell of Sr is projected on for the shares, and not for the counts.", "The d shell of Sr is wide enough to take in part of the neighbours' states, so its weight at the Fermi level can be too high."], "values": {"filled_shells": {"Rh 4d": {"electrons_per_atom": 8.6, "centre_eV": -2.32, "lower_mark_eV": -3.9, "upper_mark_eV": -1.1}, "Ga 4s": {"electrons_per_atom": 1.3, "centre_eV": -6.48, "lower_mark_eV": -8.7, "upper_mark_eV": -2.1}, "Ga 4p": {"electrons_per_atom": 2.3, "centre_eV": -2.74, "lower_mark_eV": -6.4, "upper_mark_eV": -0.5}}, "states_at_the_fermi_level_per_eV_per_atom": 0.38, "mean_states_per_eV_per_atom_in_ranges_from_the_fermi_level": {"−1.5 to 0 eV": 0.55, "−0.3 to 0 eV": 0.39, "0 to 0.3 eV": 0.4, "0 to 1.5 eV": 0.45}, "shares_at_the_fermi_level_percent": {"Ga 4p": 41, "Rh 4d": 26, "Sr 4d": 21, "Ga 4s": 4, "the rest": 8}, "states_at_the_fermi_level_per_eV_per_atom_of_its_element": {"Sr 4d": 0.28, "Rh 4d": 0.35, "Ga 4s": 0.038, "Ga 4p": 0.36}}, "structure": {"cell": {"a": 11.119, "b": 3.984, "c": 7.661, "beta": 118.35}, "sites": [["Sr", "4i", 0.363, 0, 0.2386], ["Rh", "4i", 0.3757, 0, 0.7935], ["Ga", "2a", 0, 0, 0], ["Ga", "4i", 0.1569, 0, 0.44]], "relaxed_in": "r²SCAN", "starting_structure": "a calculated one from the Alexandria database"}, "ground_state": {"method": "r²SCAN", "program": "our DFT code", "energy_above_hull_meV_per_atom": 46, "magnetic_order": "none"}, "notes_on_the_results": {"notes": ["Within 1.5 eV of the Fermi level the density of states, per eV and atom and averaged over about 0.1 eV, is highest (0.82) at −1.10 eV. Within 1.5 eV of the Fermi level it is lowest (0.38) at −0.10 eV."]}, "run_times": {"this_property": ["Our DFT code, r²SCAN single point with density of states, 2 runs (7 atoms, 10×10×10 k-mesh, 19×19×19 k-mesh for the density of states): 98 s to 2.2 min each on 16 vCPUs (Intel Xeon).", "Of these, the runs added for the analysis of the shells (methods run: r²SCAN) used 35 vCPU-minutes.", "Of these, the runs added for the analysis of the Fermi level (methods run: r²SCAN) used 26 vCPU-minutes.", "A calculation may also rest on runs that weren't added for it."]}}